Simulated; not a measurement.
{"formula": "Ti2VIr", "space_group": "Ama2", "property": "electric field gradients and quadrupole couplings", "method": {"name": "r²SCAN", "program": "dft", "known_error": "These runs use the DFT code's usual PAW data, as the ground state did."}, "notes": ["The gradients are for atoms at rest. Vzz is the tensor's principal value of largest size. A coupling is the size of eQVzz/h, for the isotope's tabulated quadrupole moment Q (Stone, IAEA, INDC(NDS)-0833, 2021). A site's number counts its element's sites in the structure's order.", "Spin–orbit coupling is left out, which can move the gradients at and beside Ir. In our tests it moved some heavy elements' by next to nothing, and Bi's in Bi₂Se₃ by over half.", "The gradients are those of the magnetic state, whose order, uneven filling of the orbitals or slight distortion can give a site a gradient or an asymmetry that the structure's symmetry forbids. Where it makes a site's atoms differ, the largest is given. An NQR line leaves out the hyperfine field of that order, which would split it.", "The remaining notes are on the crystal's structure and ground state.", "r²SCAN can give a metal moments that are too large, or that the real one lacks, and can choose the wrong order."], "caution": "Some of these results are doubtful; see the notes after them.", "structure": {"cell": {"a": 4.972, "b": 6.928, "c": 6.914}, "sites": [["Ti", "4a", 0, 0, 0], ["Ti", "4b", 0.25, 0.1242, 0.3754], ["V", "4b", 0.25, 0.3746, 0.124], ["Ir", "4b", 0.25, 0.2473, 0.7499]], "relaxed_in": "r²SCAN", "starting_structure": "a calculated one from the Open Quantum Materials Database"}, "values": {"sites": {"Ti1": {"Vzz_1e21_V_per_m2": 5.44, "asymmetry": 0.03, "isotope": "49Ti", "quadrupole_coupling_size_MHz": 32.5, "highest_NQR_line_MHz": 6.96}, "Ti2": {"Vzz_1e21_V_per_m2": 4.55, "asymmetry": 0.2, "isotope": "49Ti", "quadrupole_coupling_size_MHz": 27.1, "highest_NQR_line_MHz": 5.8}, "V": {"Vzz_1e21_V_per_m2": 3.24, "asymmetry": 0.43, "isotope": "51V", "quadrupole_coupling_size_MHz": 4.08, "highest_NQR_line_MHz": 0.858}, "Ir": {"Vzz_1e21_V_per_m2": -3.82, "asymmetry": 0.49, "Vzz_axis": "at 23° to its shortest bond (to V)", "isotope": "191Ir", "quadrupole_coupling_size_MHz": 75.4, "highest_NQR_line_MHz": 39.2}}}, "ground_state": {"method": "r²SCAN", "program": "dft", "energy_above_hull_meV_per_atom": 77, "magnetic_order": "antiferromagnetic", "kind_of_order_is_decided_in_this_method": false}, "notes_on_the_results": {"notes": ["By Löwdin's projections in the DFT code, Ir's d orbitals hold 7.94 electrons, and dxy + dx²−y² − (dxz + dyz)/2 − dz² is 0.00, with z along the axis of Vzz. These counts move charge from anions to cations, so they compare only between sites with like neighbours, and to about 0.03 electron. A positive imbalance makes Vzz more positive, but uneven p orbitals, which aren't counted, often outweigh it.", "The gradient at Ir is less sure than the known error says.", "At Ti1, Ti2 and V, a coarser mesh of k-points may change the gradient by up to a quarter, or by 0.04 × 10²¹ V/m² where it is small.", "The remaining notes are on the crystal's structure and ground state.", "The crystal lies 77 meV per atom above another structure of this formula, one from the Materials Project in space group Fm-3m."]}, "run_times": {"this_property": ["r²SCAN single point with electric field gradients (16 atoms, 784 k-points, spin-polarised): 1.9 min on 16 vCPUs (Intel Xeon).", "r²SCAN single point with electric field gradients on a coarser k-mesh as a check (16 atoms, 350 k-points, spin-polarised): 92 s on 16 vCPUs (Intel Xeon).", "r²SCAN single point (16 atoms, 384 k-points, spin-polarised): 2.4 min on 16 vCPUs (AMD EPYC).", "Together these used 93 vCPU-minutes."]}}